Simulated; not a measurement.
{"formula": "NiGeF6", "space_group": "R-3", "property": "magnetic ground state among collinear orders", "method": {"name": "r²SCAN+U (U = 2.4 eV on Ni)", "program": "dft", "known_error": "On oxides and halides with a U in our tests, it told rightly whether a magnet has a net moment or is an antiferromagnet in 158 of 184, missed measured ordered moments by 0.3 μB on average, and gave an order to 10 of 11 that really have none. Its competing phases and elements may have used one too. Put on one zero, their energies agreed within 0.13 meV per atom in nine of ten, but about one magnetic run in fifty ended in another state."}, "notes": ["The moments are spins alone, and a site's is that within a sphere whose radius is about 0.4 of its atom's shortest bond.", "In our tests on five chlorides and bromides, the gap in r²SCAN with a U was up to 1.5 eV too narrow. We have tested no fluoride, whose gap may be several eV too narrow."], "caution": "Some of these results are doubtful; see the notes after them.", "structure": {"cell": {"a": 4.914, "c": 13.203}, "sites": [["Ni", "3a", 0, 0, 0], ["Ge", "3b", 0, 0, 0.5], ["F", "18f", 0.0212, 0.382, 0.2454]], "relaxed_in": "r²SCAN+U (U = 2.4 eV on Ni)", "starting_structure": "a calculated one, made by putting other elements into a structure from the Materials Project or the Crystallography Open Database and relaxing it with the learned potential PET-OMat"}, "values": {"magnetic_order": "antiferromagnetic", "kind_of_order_is_decided_in_this_method": true, "net_moment_μB_per_formula_unit": 0.0, "site_moments_μB": {"Ni": [1.77, -1.77]}, "list_of_orders": [{"order": "the ground state's order (spins opposed in none of the Ni–Ni pairs at 4.91 Å and all at 5.24 Å)", "energy_meV_per_magnetic_atom": -1.0}, {"order": "spins opposed in 2/3 of the Ni–Ni pairs at 4.91 Å and 2/3 at 5.24 Å", "energy_meV_per_magnetic_atom": -0.8}, {"order": "spins opposed in 2/3 of the Ni–Ni pairs at 4.91 Å and 1/3 at 5.24 Å", "energy_meV_per_magnetic_atom": -0.4}, {"order": "parallel spins", "energy_meV_per_magnetic_atom": 0}]}, "ground_state": {"method": "r²SCAN+U", "program": "dft", "energy_above_hull_meV_per_atom": 0}, "notes_on_the_results": {"notes": ["By their coarse meshes of k-points, the list's energies can be several meV off.", "Spins are parallel out to 4.91 Å, and opposed in all of the Ni–Ni pairs at 5.24 Å and in all at 7.18 Å. The spins form alternating (001) layers, 4.4 Å apart.", "This is the lowest state found from five collinear starts. The list's distances and energies, per Ni, are from rougher runs with fewer k-points, on the structure relaxed from parallel spins. With the full k-points, and relaxed only where that promised a gain, this state lies 1.0 meV per Ni below parallel spins. Relaxing this order promised next to no gain, so its structure is the one to which the parallel start relaxed. The list leaves out the state without moments, which lies at +3135."]}}